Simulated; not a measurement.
{"formula": "Cu2HgSiTe3Se", "space_group": "Cm", "property": "surface energy and band edges", "of": {"face": "(1 1 0)", "terminations": ["Te, with Cu at 0.66 Å and Se at 1.40 Å beneath it as cut", "Hg, with Te at 0.73 Å, Cu at 1.41 Å and Te at 2.17 Å beneath it as cut"]}, "method": {"name": "r²SCAN+rVV10 on a slab", "program": "dft"}, "notes": ["The cut breaks 5.1 Cu–Te (2.55 to 2.57 Å), 2.6 Hg–Se (2.77 Å) and 2.6 Hg–Te (2.80 Å) bonds per nm², for the two new faces together.", "The slab's two sides differ, so its energy and stress are their means, and any pair of numbers is in the order of the terminations.", "The slab is bare and stoichiometric. A learned potential (PET-OMat) chose its cut.", "The values leave out spin–orbit coupling.", "The remaining notes are on the crystal's structure and ground state.", "r²SCAN+rVV10 puts Cu's and Ag's filled d levels too high, so such a compound's gap is typically 0.6 to 1.1 eV too narrow, and can close.", "With spin–orbit coupling a gap in r²SCAN+rVV10 is usually too narrow, so it needn't be nearer the real one than the gap without."], "caution": "Some of these results are doubtful; see the notes after them.", "structure": {"cell": {"a": 8.51, "b": 8.543, "c": 7.121, "beta": 126.05}, "sites": [["Cu", "4b", 0, 0.2365, 0], ["Hg", "2a", 0.5011, 0, 0.4891], ["Si", "2a", 0.0069, 0, 0.4757], ["Te", "2a", 0.6368, 0, 0.2091], ["Te", "4b", 0.1328, 0.2275, 0.7585], ["Se", "2a", 0.0989, 0, 0.2275]], "relaxed_in": "r²SCAN+rVV10", "starting_structure": "a calculated one from the Open Quantum Materials Database", "slab": {"atoms": 32, "thickness_A": 21.4, "surface_cell": {"a": 6.03, "b": 7.12, "gamma": 114.5}}}, "values": {"mean_surface_energy_J_per_m2": null, "ionisation_energy_eV": null, "electron_affinity_eV": null}, "ground_state": {"method": "r²SCAN+rVV10", "program": "dft", "energy_above_hull_meV_per_atom": 23, "magnetic_order": "none"}, "notes_on_the_results": {"notes": ["As cut, the slab seems to have an electric field inside, from a polar cut or from charge that passes between its sides, and it wasn't relaxed. Another termination of this face needn't have one. Such a field tilts a slab's levels, and makes its energy depend on its thickness. So its figures are unreliable, and none is given as a value."], "on_the_method": {"known_error": "None applies, since it gives no value."}}, "run_times": {"this_property": ["The learned potential PET-OMat, first guess at the structure, which DFT may not use (8 atoms): 10 s on 4 vCPUs (AMD EPYC).", "The learned potential PET-OMat, screening and relaxations of candidate slabs, 4 runs (at most 128 atoms): from 47 s (1 face) to 5.2 min (13 faces) on 16 vCPUs, summing to 8.7 min.", "r²SCAN+rVV10 single point, 21 runs: from 26 s (32 atoms, 20 k-points, cell with vacuum) to 3.0 min (64 atoms, 12 k-points, cell with vacuum) on 16 vCPUs, summing to 25 min.", "r²SCAN+rVV10 single point, 4 runs: from 29 s (24 atoms, 9 k-points, cell with vacuum) to 4.6 min (8 atoms, 936 k-points) on 4 vCPUs, summing to 6.9 min.", "r²SCAN+rVV10 single point, 4 runs: from 23 s (8 atoms, 128 k-points) to 1.7 min (24 atoms, 16 k-points, cell with vacuum) on 4 vCPUs, summing to 3.5 min.", "r²SCAN+rVV10 single point, 2 runs: 4 s (16 atoms, 84 k-points) and 5 s (48 atoms, 12 k-points, cell with vacuum) on one H100 GPU.", "r²SCAN+rVV10 relaxation in a fixed cell, 4 runs (cell with vacuum): from 55 s (48 atoms, 8 k-points, 6 steps) to 1.9 min (64 atoms, 8 k-points, 7 steps) on 16 vCPUs (AMD EPYC), summing to 5.8 min.", "r²SCAN+rVV10 single point with band energies, 3 runs (cell with vacuum): from 2.1 min (40 atoms, 16 k-points, bands at 20 k-points) to 6.0 min (64 atoms, 12 k-points, bands at 17 k-points) on 16 vCPUs (Intel Xeon), summing to 13 min.", "r²SCAN+rVV10 single point with band energies, 2 runs (8 atoms, bands at 1 k-point): 28 s (100 k-points) and 29 s (75 k-points) on 4 vCPUs (Intel Xeon).", "HSE06 single point with band energies, 2 runs (8 atoms, 75 k-points): 35 s (bands at 5 k-points) and 41 s (bands at 2 k-points) on 16 vCPUs (AMD EPYC).", "HSE06 single point (8 atoms, 75 k-points): 67 s on 16 vCPUs (AMD EPYC).", "HSE06 single point, 3 runs (cell with vacuum): from 2.1 min (24 atoms, 9 k-points) to 12 min (48 atoms, 6 k-points) on 16 vCPUs (Intel Xeon), summing to 24 min.", "r²SCAN+rVV10 relaxation in a fixed cell, 2 runs (cell with vacuum): 6 s (24 atoms, 16 k-points, 9 steps) and 7 s (48 atoms, 8 k-points, 7 steps) on one H100 GPU.", "Together these used 22 vCPU-hours and 22 s of an H100.", "These runs were for 7 cuts of its faces together."]}}